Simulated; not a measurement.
{"formula": "Yb2S3", "space_group": "R-3c", "property": "optical response and colour of a metal", "method": {"name": "r²SCAN", "program": "dft", "known_error": "In our tests on 21 metals, its reflectance near 633 nm missed the measured one by 4 percentage points in the median, but by 19 to 28 in copper, TiN and AuAl₂, and in an earlier test by 38 in VN."}, "notes": ["The spectrum is that of independent particles, without local fields or spin–orbit coupling. The free electrons' damping isn't calculated, but taken as 0.1 eV. The transitions between bands are smeared by 0.1 eV, and their lifetimes, which would smooth peaks and dips, are left out.", "A reflectance is a flat surface's at normal incidence, and the colour is that of its mirror reflection in daylight. They and ε are means over polarisations. The film is free-standing and has that mean ε, and the sunlight is AM1.5G. The sphere is far smaller than the wavelength, and a value for a range is a mean over photon energy. The dip is the lowest clear local minimum from 390 to 750 nm, and its place is only rough.", "The lowest plasmon is taken as the first energy at which ε₁ rises through zero with an ε₂ under 2, or under 5 if that zero is sharp. The strongest peak of energy loss can lie far higher. Over 8 eV ε₁ often grazes zero, so the plasmon can be many eV wide, and another zero could have counted. Its energy hasn't been tested against measurement.", "The remaining notes are on the crystal's structure and ground state.", "A real form can lie above another if it is made at high pressure or temperature. DFT can also misrank two forms, as r²SCAN puts rutile above anatase, and hcp Co above bcc.", "r²SCAN binds trivalent Yb too weakly, by about 0.6 eV for each Yb atom beyond its usual error, and divalent YbCl₂ by 0.4, in our tests against measurement. It also puts Yb's filled 4f levels too high, which narrows the gap of a compound of divalent Yb or closes it.", "r²SCAN can give a metal moments that are too large, or that the real one lacks, and can choose the wrong order."], "caution": "Some of these results are doubtful; see the notes after them.", "values": {"unscreened_plasma_energy_of_free_electrons_eV": 0.63, "polarisation_of_plasmon_and_onset": "across c", "lowest_plasmon_eV": 18.04, "interband_onset_eV": null, "reflectance_percent": {"450 nm": 14, "550 nm": 12, "633 nm": 10, "650 nm": 10}, "permittivity_at_633_nm": {"ε1": 3.2, "ε2": 1.3}, "dip_in_reflectance": {"wavelength_nm": 650, "reflectance_percent": 10}, "interband_ε2": {"0.5 eV": 24, "0.75 eV": 14, "1 eV": 6.8, "1.25 eV": 4.5, "1.5 eV": 3.2, "2 eV": 1.3, "3 eV": 0.31, "5 eV": 6.1}, "colour_CIELAB": {"L*": 41, "a*": 0, "b*": -5, "C*": 5}, "sunlight_absorbed_by_an_opaque_piece_percent": 79, "daylight_through_a_10_nm_film_percent": 86, "width_of_hyperbolic_range_eV": null, "absorption_of_a_small_sphere_in_water_um2_per_um3": {"400 to 700 nm": 4.3, "700 to 1350 nm": 12}, "mean_interband_ε2_from_800_to_2500_nm": 9.3}, "structure": {"cell": {"a": 6.807, "c": 18.219}, "sites": [["Yb", "12c", 0, 0, 0.151], ["S", "18e", 0.3028, 0, 0.25]], "relaxed_in": "r²SCAN", "starting_structure": "a measured one from the Crystallography Open Database"}, "ground_state": {"method": "r²SCAN", "program": "dft", "energy_above_hull_meV_per_atom": 96, "magnetic_order": "antiferromagnetic"}, "notes_on_the_results": {"notes": ["The free electrons' plasma energy is 0.63 eV (0.7 across c and 0.4 along c). The plasmon is given for light polarised across c, where the crystal conducts best. With the transitions between bands, the lowest plasmon lies at 18.04 eV, where that polarisation's ε₁ rises through zero and ε₂, with the free electrons' part, is 0.43.", "Up to 8 eV, the mean ε₂ of the transitions between bands has local peaks of 25 at 0.5 eV and 6.8 at 5.8 eV. For light polarised across c, the ε₂ of the transitions between bands is already over 1 at 0.3 eV, the lowest energy that is looked at, so no onset is given. But it falls under 1 higher up. Counting only energies below 5 eV, it stays there longest from 2.41 eV, and that stretch ends at 3.62 eV. A clear window, in which it stays under 1 just above the plasmon, is looked for only where the plasmon lies under 5 eV.", "At 633 nm, depending on the polarisation, it reflects 11% across c and 8% along c, a contrast of 3 points.", "Between 0.5 and 5 eV, a small sphere of it in water absorbs with its most prominent peak at 1.08 eV, where its cross-section for each volume is 14 μm² per μm³ and ε is −1.3 + 5.2i for the polarisation that absorbs most. By 5 eV that cross-section has risen further, to 28. The sphere's plasmon needs ε₁ near −3.5 and a small ε₂.", "From 0.57 eV to 1.16 eV, ε₁ is negative for one polarisation and positive for another. But to count as hyperbolic it has to be larger in size than ε₂ in both, and no such range is 0.05 eV wide. Within that stretch it comes nearest at 1.05 eV, where ε is 0.97 + 5.8i across c and −1.8 + 6.0i along c.", "These are the figures of the magnetic order that is given, and can change much with that order. The plasma energy and colour can be far off if the moments are false. Correlation, which makes the electrons of a narrow f band heavier, is left out, so the real plasma energies are probably lower. Its magnetic order, with its orbitals, has less symmetry than the structure, and so adds to any difference between polarisations. Domains, or warmth, would average that part out. r²SCAN misplaces the f levels of Yb, so the transitions from or to them are unreliable.", "The order of its spins splits polarisations that the structure makes alike, so its contrast between polarisations and any hyperbolic range may owe something to that order, and aren't given as values.", "The remaining notes are on the crystal's structure and ground state.", "Another structure of this formula, one from the Materials Project in space group Pnma, lies 18 meV per atom below the crystal.", "A distortion to a lower symmetry strains the crystal by up to 1.1% and shifts atoms by up to 0.05 Å, which is averaged out in the structure that is given.", "With an open 4f shell on Yb, the crystal may really have a gap: in our tests r²SCAN left none in NaYbS₂, to which HSE06 gave 2.2 eV.", "Spin–orbit coupling takes the ground state's density of states at the Fermi level from 0.38 to 0.47 per eV per atom."]}, "run_times": {"this_property": ["r²SCAN single point with independent-particle optics, with its SCF unconverged, 2 runs (10 atoms, 448 k-points, 88 empty bands, spin-polarised): 14 to 23 min each on 16 vCPUs (AMD EPYC).", "r²SCAN single point with independent-particle optics (10 atoms, 448 k-points, 88 empty bands, k·p interpolation between the k-points, spin-polarised): 75 min on 32 vCPUs (Intel Xeon).", "Together these used 50 vCPU-hours."]}}